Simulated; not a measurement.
{"formula": "GdMg", "space_group": "P4/mmm", "property": "magnetic moments under pressure", "method": {"name": "r²SCAN, from cells of slightly less and more volume with the shape and atoms relaxed, at 0 K", "program": "dft", "known_error": "In our tests of r²SCAN on three strongly magnetic metals, the net moment's fall with pressure was within 12% of the measured one in two of them, but three times too small in YFe₂, and in 29 crystals whose d ln m/d ln V was 1 or more, another meta-GGA found no magnetic order in half, and typically differed by a factor of two in the rest."}, "notes": ["The remaining notes are on the crystal's structure and ground state.", "r²SCAN can choose the wrong magnetic order in a metal."], "caution": "The crystal's structure or ground state is in some doubt; see the notes after the results.", "structure": {"cell": {"a": 3.95, "c": 3.622}, "sites": [["Gd", "1a", 0, 0, 0], ["Mg", "1d", 0.5, 0.5, 0.5]], "relaxed_in": "r²SCAN", "starting_structure": "a measured one from the Crystallography Open Database"}, "values": {"log_moment_slope_with_log_volume": 0.09, "hydrostatic_bulk_modulus_GPa": 40.6}, "ground_state": {"method": "r²SCAN", "program": "dft", "energy_above_hull_meV_per_atom": 0, "magnetic_order": "antiferromagnetic"}, "notes_on_the_results": {"notes": ["With 2% less and more volume (steps of 0.02 in ln V), and the shape and atoms relaxed, in the same magnetic order, the pressure changes by +0.84 and −0.78 GPa, which is a bulk modulus of 40.6 GPa. Each 1% of volume changes a by 0.37% and c by 0.26%.", "The integral of the spin density's size, which is 4.13 μB per atom, changes by −0.18% when squeezed and by +0.18% when stretched, so d ln m/d ln V is 0.09.", "The remaining notes are on the crystal's structure and ground state.", "The crystal's relaxation began in space group Pm-3m with 2 atoms in the primitive cell, and didn't keep that symmetry.", "Learned potentials relaxed some other structures of this formula and put them higher, and DFT didn't calculate them, so one may still be lower.", "Against the structure on which the magnetic orders were first compared, the lowest one's relaxation strains the crystal by up to 5.7%."]}, "run_times": {"this_property": ["r²SCAN relaxation in a fixed cell, 7 runs (4 atoms, 1,944 k-points, spin-polarised, 1 step): 10 to 14 s each on 16 vCPUs (AMD EPYC), summing to 85 s."]}}